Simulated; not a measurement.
{"formula": "PdAu2Ge4", "space_group": "P2/m", "property": "relaxed structure and formation energy", "method": {"name": "r²SCAN", "program": "dft", "known_error": "On alloys and other crystals with few anions or none in our tests, it missed measured formation enthalpies by 0.05 eV per atom and volumes by 1.5% on average. Its competing phases and elements may have used any of our builds. Put on one zero, their energies agreed within 0.13 meV per atom in nine of ten, but about one magnetic run in fifty ended in another state."}, "notes": ["The values with spin–orbit coupling rest on a further run, with no atom moved. All the others leave it out.", "The hull is built from a list of measured and predicted phases of these elements, in the same method. Most of those were relaxed by a learned potential and then loosely by DFT, which in a few left the potential's cell as it was.", "In our tests the cohesive energies of 22 transition metals missed by 0.4 eV per atom on average, and a compound carries its elements' errors in proportion.", "The states at the Fermi level are averaged over about 0.1 eV.", "A label such as Ge1 counts that element's sites, in the structure's order.", "The formation energy is relative to fcc Pd (ferromagnetic in r²SCAN, unlike the real metal; the moments lower that metal by about 10 meV per Pd atom), fcc Au and diamond Ge.", "Our list of phases has no other structure of this formula, so none was compared."], "structure": {"cell": {"a": 4.747, "b": 4.156, "c": 7.321, "beta": 106.75}, "sites": [["Pd", "1a", 0, 0, 0], ["Au", "2n", 0.294, 0.5, 0.6053], ["Ge", "2m", 0.4296, 0, 0.8173], ["Ge", "2n", 0.1275, 0.5, 0.2225]], "relaxed_in": "r²SCAN", "before_relaxation": {"source": "a calculated one from the Alexandria database", "space_group": "P2/m", "cell": {"a": 4.765, "b": 4.21, "c": 7.499, "beta": 107.54}, "sites": [["Pd", "1a", 0, 0, 0], ["Au", "2n", 0.2991, 0.5, 0.6055], ["Ge", "2m", 0.4155, 0, 0.8174], ["Ge", "2n", 0.1178, 0.5, 0.2217]]}}, "values": {"formation_energy_eV_per_atom": 0.008, "energy_above_hull_meV_per_atom": 128, "cohesive_energy_eV_per_atom": 3.77, "band_gap_eV": 0.0, "states_at_fermi_level_per_eV_per_atom": 0.35, "unenhanced_sommerfeld_coefficient_mJ_per_K2_per_mol_of_atoms": 0.82, "density_g_per_cm3": 9.49, "volume_Å3_per_atom": 19.76, "magnetic_order": "none", "formation_energy_with_spin_orbit_eV_per_atom": -0.001, "band_gap_with_spin_orbit_eV": 0.0, "states_at_fermi_level_with_spin_orbit_per_eV_per_atom": 0.35, "dimensions_of_bonding": 3, "is_polar": false, "nearest_neighbours_Å": {"Au–Ge": 2.56, "Pd–Ge": 2.6}, "neighbours": {"Pd": "8 Ge (4 at 2.60, 2 at 2.65 and 2 at 2.74 Å) [cube]", "Au": "5 Ge at 2.56 to 2.68 Å and 2 Au at 2.77 and 2.82 Å", "Ge1": "2 Au at 2.56 Å, 3 Ge (1 at 2.56 and 2 at 3.03 Å) and 2 Pd at 2.65 and 2.74 Å", "Ge2": "2 Pd at 2.60 Å, 3 Au (1 at 2.65, 1 at 2.67 and 1 at 2.68 Å) and 2 Ge at 3.03 Å"}, "lowest_mixture_of_other_formulas": [{"formula": "Ge", "share_of_atoms": 0.429}, {"formula": "PdGe", "space_group": "Pnma", "share_of_atoms": 0.286, "formation_energy_eV_per_atom": -0.418, "structure_is_from": "the Materials Project"}, {"formula": "Au", "share_of_atoms": 0.286}], "energy_above_that_mixture_meV_per_atom": 128}, "notes_on_the_results": {"notes": ["DFT reaches this structure both by itself and after a learned potential has taken the relaxation's first steps. No distortion of lower symmetry was looked for, except any that an order of spins or orbitals brings, so the crystal may be unstable against one.", "No lower state came from starting with parallel spins."]}, "run_times": {"relaxation_and_ground_state": ["The learned potential PET-MAD, first guess at the structure, which DFT may not use (7 atoms): 12 s on 4 vCPUs (AMD EPYC).", "r²SCAN single point, 5 runs (7 atoms): from 11 s (72 k-points, spin-polarised) to 18 s (252 k-points, spin-polarised, light settings) on 4 vCPUs (AMD EPYC), summing to 69 s.", "r²SCAN relaxation, 2 runs (7 atoms): 16 s (270 k-points, 11 steps) and 26 s (640 k-points, 8 steps) on 16 vCPUs (AMD EPYC).", "r²SCAN relaxation (7 atoms, 96 k-points, 5 steps): 14 s on 4 vCPUs (AMD EPYC).", "r²SCAN single point with band energies (7 atoms, 324 k-points, bands at 454 k-points): 26 s on 16 vCPUs (Intel Xeon).", "r²SCAN single point with density of states (7 atoms, 150 k-points, 1,200-point k-mesh for the density of states): 8 s on 16 vCPUs (AMD EPYC).", "r²SCAN+SOC single point with density of states (7 atoms, 150 k-points, 1,200-point k-mesh for the density of states): 31 s on 16 vCPUs (AMD EPYC).", "Together these used 35 vCPU-minutes."]}}